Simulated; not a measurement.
{"material": "amorphous SiO₂/largely crystalline HfO₂ with an oxide layer of 75% Ba and 25% Dy", "family": "dipole layers between amorphous silica and largely crystalline hafnia", "design": {"dopant": "Ba", "codopant": "Dy", "share": 25}, "added_cations_1e14_per_cm2": {"Ba": 5.44, "Dy": 1.81}, "method": "Learned potentials made this structure. NEP89 quenched the two films, and PET-MAD relaxed them, and then, with every mass set to 25 u, melted the middle of the stack at 5000 K, held it at 3200 K for 4.5 ps, cooled it to 1400 K in 9 ps and then to 100 K, and relaxed it. r²SCAN in our DFT code at 500 eV (PAW, Γ point, dipole correction) then relaxed it for up to 12 steps, towards 0.12 eV/Å. Atoms tagged 0 stayed where the potentials put them, and those tagged 2 moved as one body. The undoped stacks' and crystalline oxides' values were calculated beforehand in our DFT code, with the same PAW files. A threshold shift is the vacuum step of a blank, which is the same stack with a layer of HfO₂, less this stack's. The learned potential is poor for open 4f shells, so it melted Y in place of Dy, and only the DFT relaxation tells the two apart. There Dy is trivalent, with its 4f electrons held in the core, so their levels are left out of the gap.", "check_against_measurements": "This method missed its check: for six elements, differences between mean shifts were 0.32 V off, where 0.25 was allowed and predicting no change gives 0.44. That supports a large change's direction, and not its size. The other quantities are unchecked. No measured shift was compared for Ba. Measured with Dy alone, in other stacks: about −0.25 V from a 1 nm cap, of which an unknown share reached the interface (Van Elshocht et al., Journal of Vacuum Science and Technology B 27, 209, 2009).", "limits": "There is no silicon channel, gate metal or fixed charge, and the layer was put at the interface by hand. The potentials have no explicit long-range electrostatics. PET-MAD's energies favour large dipoles more than r²SCAN's do, so it probably exaggerates differences between layers. The slab's free faces can set its gap. The melt's height is fixed by an assumed volume for each oxide, which the added thickness mostly repeats.", "note": "This is one small glass. Its step scatters from glass to glass by 0.6 to 1.2 V, depending on the layer, so only the mean of many is a prediction. A state's shares are as our DFT code divides it among the atoms, and another division would give other shares.", "caution": "Some of these results are doubtful; see the notes after them.", "zero_of_the_shifts": "The blank only adds HfO₂ to HfO₂, which should shift nothing, yet its vacuum step lies 0.26 ± 0.05 V from that of the stack with no layer, for an unknown cause. So the zero of these shifts is unsure by about that much, and those from the blank were mostly more negative than the measured ones.", "threshold_shift_of_all_cells_V": {"mean": -1.202, "standard_error": 0.08, "cells": 128, "mean_from_the_stack_with_no_layer": -0.937}, "r2SCAN": {"vacuum_step_hafnia_less_silica_eV": -0.715, "slab_gap_eV": 4.119, "highest_filled_state_shares": {"O": 0.94, "Si": 0.01, "Hf": 0.01, "Ba": 0.02, "Dy": 0.01}, "lowest_empty_state_shares": {"O": 0.56, "Si": 0.06, "Hf": 0.06, "Ba": 0.25, "Dy": 0.07}, "threshold_shift_V": -1.147, "largest_force_left_eV_per_angstrom": 0.104, "dopants": {"Ba": {"effective_coordination_number": 5.34, "oxygen_bond_angstrom": 2.711, "share_of_its_oxygens_on_Si": 0.74, "share_of_its_oxygens_on_Hf": 0.3}, "Dy": {"effective_coordination_number": 5.3, "oxygen_bond_angstrom": 2.252, "share_of_its_oxygens_on_Si": 0.55, "share_of_its_oxygens_on_Hf": 0.55}}, "Si_O_Si_bridges": 41, "oxygens_on_one_Si": 14, "O_O_bonds": 0}, "structure_from_the_learned_potentials": {"cell_angstrom": [10.5, 10.5, 30.0], "elements": "O O O O Si O Si O O O O O Si O O Si Si Si O Si Si O O O Si O Si O O Si O O O Si O O O O O Si Si O O Si O O O O O Si Si O O O O O O Si Si O Si O O O Si Si O O Si O O Si O Hf Hf O O O O O O O O O O O O Hf O O Hf Hf O O O Hf Hf O O Hf O Hf Hf O Hf Hf Hf Hf O O Hf O Hf O O O O O O O O O O Hf O O O O Hf Hf Hf Hf O O O O Hf O Hf O O Hf O O O O O O O O O O Ba Ba Dy Ba Ba Ba Dy Ba O", "tags": "01001111001000010100011011110001001000001110110010001011111100011010110121211222221112211222122211121112112111222212111121112122211212222221211111111111111111111", "positions_angstrom": [[7.958, 3.794, 7.852], [6.226, 8.52, 10.201], [5.118, 6.359, 5.552], [9.864, 5.05, 6.301], [2.899, 9.709, 9.74], [0.754, 2.78, 9.974], [3.111, 4.537, 11.197], [6.041, 1.712, 11.723], [9.252, 0.925, 8.003], [0.346, 1.408, 5.87], [7.234, 9.637, 15.233], [6.62, 9.999, 7.866], [1.799, 3.466, 8.814], [5.679, 4.941, 7.641], [5.818, 0.955, 5.693], [1.894, 7.422, 11.358], [1.825, 1.175, 6.548], [7.452, 0.84, 11.594], [1.164, 7.209, 6.759], [4.845, 2.131, 6.244], [5.746, 4.946, 6.008], [6.438, 3.675, 9.962], [6.995, 4.003, 12.7], [1.703, 10.051, 6.553], [0.934, 1.273, 10.712], [0.954, 1.354, 12.299], [7.219, 8.175, 11.468], [4.551, 4.016, 11.797], [5.318, 7.782, 7.881], [0.31, 5.913, 7.333], [3.46, 8.271, 6.207], [2.888, 6.176, 11.025], [8.858, 8.914, 9.032], [5.643, 9.071, 8.815], [2.847, 8.749, 11.07], [2.117, 8.838, 8.632], [7.311, 4.863, 5.543], [4.976, 3.59, 5.492], [1.847, 2.175, 7.836], [2.095, 8.552, 7.034], [9.582, 7.57, 9.656], [0.356, 3.274, 14.53], [7.711, 0.69, 9.996], [9.296, 1.217, 6.374], [2.003, 4.04, 12.204], [8.608, 1.615, 12.354], [4.357, 10.012, 9.133], [9.771, 6.56, 8.358], [8.509, 7.288, 10.869], [6.4, 3.652, 8.325], [5.002, 7.804, 6.281], [8.697, 2.614, 5.798], [0.527, 7.492, 10.464], [8.28, 0.032, 5.824], [10.298, 0.209, 10.237], [5.715, 0.505, 17.072], [3.09, 3.916, 9.661], [8.999, 0.032, 9.289], [6.222, 0.368, 15.524], [1.611, 7.514, 12.945], [6.719, 10.214, 6.228], [3.318, 1.574, 5.97], [5.481, 2.404, 7.754], [9.065, 4.937, 15.44], [0.164, 4.566, 15.485], [8.514, 4.124, 6.355], [2.331, 0.648, 10.138], [6.064, 8.851, 5.604], [6.052, 3.384, 11.548], [6.518, 7.368, 12.618], [1.253, 4.799, 8.065], [1.236, 7.501, 14.592], [6.252, 2.444, 22.685], [8.719, 9.463, 20.336], [7.716, 2.442, 24.077], [4.759, 9.606, 18.957], [10.056, 6.098, 18.84], [0.998, 5.945, 22.688], [0.999, 9.449, 22.684], [1.001, 2.448, 22.694], [8.974, 9.458, 22.487], [3.762, 7.698, 24.444], [0.862, 4.3, 16.932], [1.907, 0.652, 17.038], [2.395, 3.952, 20.015], [6.569, 4.19, 24.507], [3.726, 9.459, 22.488], [0.944, 0.524, 18.732], [7.522, 2.383, 18.633], [3.761, 4.196, 24.454], [5.138, 7.693, 22.978], [7.721, 5.942, 24.076], [7.568, 7.72, 20.6], [1.324, 7.697, 24.497], [8.977, 2.446, 22.495], [5.132, 0.695, 22.977], [6.316, 4.185, 18.684], [7.324, 9.405, 18.746], [10.155, 9.353, 18.779], [10.383, 0.698, 22.979], [10.142, 0.649, 20.778], [6.015, 7.741, 19.002], [3.44, 9.442, 20.41], [6.574, 7.693, 24.503], [3.513, 5.866, 20.377], [6.219, 0.744, 19.052], [7.721, 9.446, 24.074], [3.731, 2.465, 20.42], [2.435, 0.83, 20.073], [1.043, 5.887, 14.927], [2.471, 5.945, 24.074], [6.248, 9.444, 22.688], [2.469, 2.446, 24.082], [9.008, 4.197, 24.451], [10.14, 4.228, 20.752], [1.317, 0.695, 24.506], [10.456, 2.397, 18.842], [4.844, 5.775, 18.904], [2.11, 6.083, 18.778], [7.638, 4.216, 20.331], [9.008, 0.694, 24.452], [10.099, 7.73, 20.873], [4.806, 4.211, 20.919], [8.618, 6.005, 20.33], [6.566, 0.695, 24.503], [2.315, 7.67, 20.783], [3.759, 0.698, 24.45], [1.32, 4.199, 24.508], [10.386, 7.698, 22.975], [8.871, 2.407, 20.272], [0.911, 7.677, 19.34], [10.385, 4.194, 22.983], [2.221, 9.126, 18.695], [8.976, 5.948, 22.491], [9.013, 7.699, 24.444], [3.728, 5.943, 22.491], [2.47, 9.45, 24.072], [3.726, 2.45, 22.496], [5.133, 4.191, 22.982], [5.206, 7.852, 17.102], [6.25, 5.941, 22.692], [0.728, 4.366, 18.94], [4.815, 7.681, 20.731], [4.702, 0.109, 14.863], [7.018, 1.712, 15.057], [7.491, 9.734, 12.082], [4.953, 2.535, 18.861], [4.913, 0.725, 20.853], [10.409, 8.333, 14.898], [7.347, 6.143, 18.601], [7.644, 0.721, 20.547], [6.099, 4.4, 16.674], [8.222, 7.543, 16.311], [4.56, 8.551, 13.395], [3.725, 9.703, 16.912], [9.87, 3.866, 12.164], [3.668, 5.833, 16.644], [9.496, 0.261, 14.276], [7.227, 3.789, 14.954], [2.642, 2.233, 13.888], [2.611, 8.025, 15.337]]}, "structure_after_r2SCAN": {"cell_angstrom": [10.5, 10.5, 30.0], "elements": "O O O O Si O Si O O O O O Si O O Si Si Si O Si Si O O O Si O Si O O Si O O O Si O O O O O Si Si O O Si O O O O O Si Si O O O O O O Si Si O Si O O O Si Si O O Si O O Si O Hf Hf O O O O O O O O O O O O Hf O O Hf Hf O O O Hf Hf O O Hf O Hf Hf O Hf Hf Hf Hf O O Hf O Hf O O O O O O O O O O Hf O O O O Hf Hf Hf Hf O O O O Hf O Hf O O Hf O O O O O O O O O O Ba Ba Dy Ba Ba Ba Dy Ba O", "tags": "01001111001000010100011011110001001000001110110010001011111100011010110121211222221112211222122211121112112111222212111121112122211212222221211111111111111111111", "positions_angstrom": [[7.958, 3.794, 7.852], [6.212, 8.502, 10.213], [5.118, 6.359, 5.552], [9.864, 5.05, 6.301], [2.888, 9.745, 9.725], [0.732, 2.784, 9.945], [3.049, 4.577, 11.202], [5.984, 1.74, 11.619], [9.252, 0.925, 8.003], [0.346, 1.408, 5.87], [6.513, 9.83, 14.728], [6.62, 9.999, 7.866], [1.799, 3.466, 8.814], [5.679, 4.941, 7.641], [5.818, 0.955, 5.693], [1.879, 7.451, 11.249], [1.825, 1.175, 6.548], [7.405, 0.896, 11.483], [1.164, 7.209, 6.759], [4.845, 2.131, 6.244], [5.746, 4.946, 6.008], [6.406, 3.715, 9.938], [6.929, 4.111, 12.57], [1.703, 10.051, 6.553], [0.904, 1.293, 10.728], [0.906, 1.394, 12.303], [7.246, 8.225, 11.48], [4.48, 4.042, 11.788], [5.318, 7.782, 7.881], [0.31, 5.913, 7.333], [3.46, 8.271, 6.207], [2.906, 6.221, 10.973], [8.858, 8.914, 9.032], [5.643, 9.071, 8.815], [2.839, 8.777, 11.034], [2.117, 8.838, 8.632], [7.311, 4.863, 5.543], [4.976, 3.59, 5.492], [1.847, 2.175, 7.836], [2.095, 8.552, 7.034], [9.564, 7.575, 9.639], [-0.362, 3.522, 14.183], [7.656, 0.709, 9.892], [9.296, 1.217, 6.374], [1.889, 4.184, 12.195], [8.555, 1.745, 12.159], [4.357, 10.012, 9.133], [9.771, 6.56, 8.358], [8.508, 7.288, 10.861], [6.4, 3.652, 8.325], [5.002, 7.804, 6.281], [8.697, 2.614, 5.798], [0.535, 7.487, 10.346], [8.28, 0.032, 5.824], [10.27, 0.223, 10.243], [5.015, 0.85, 16.509], [3.065, 3.924, 9.676], [8.985, 0.034, 9.286], [5.617, 0.636, 15.008], [1.454, 7.576, 12.779], [6.719, 10.214, 6.228], [3.318, 1.574, 5.97], [5.481, 2.404, 7.754], [8.645, 5.178, 15.5], [-0.318, 4.784, 15.183], [8.514, 4.124, 6.355], [2.292, 0.672, 10.11], [6.064, 8.851, 5.604], [5.964, 3.402, 11.499], [6.628, 7.46, 12.715], [1.253, 4.799, 8.065], [0.751, 7.725, 14.27], [5.603, 2.813, 22.026], [8.075, 9.829, 19.676], [7.068, 2.81, 23.418], [4.12, 9.91, 18.344], [9.453, 6.434, 18.193], [0.35, 6.313, 22.029], [0.351, 9.818, 22.026], [0.353, 2.816, 22.035], [8.326, 9.826, 21.828], [3.114, 8.067, 23.785], [0.664, 4.413, 16.436], [1.129, 1.0, 16.313], [1.752, 4.356, 19.492], [5.92, 4.558, 23.848], [3.077, 9.827, 21.829], [0.279, 0.893, 18.093], [6.862, 2.747, 18.009], [3.113, 4.565, 23.795], [4.49, 8.061, 22.319], [7.073, 6.31, 23.417], [6.924, 8.086, 19.949], [0.676, 8.066, 23.838], [8.329, 2.814, 21.836], [4.484, 1.063, 22.318], [5.634, 4.548, 18.178], [6.675, 9.788, 18.117], [9.497, 9.729, 18.094], [9.734, 1.066, 22.32], [9.516, 1.001, 20.102], [5.395, 8.098, 18.361], [2.785, 9.82, 19.776], [5.926, 8.061, 23.844], [2.873, 6.27, 19.739], [5.565, 1.105, 18.445], [7.073, 9.815, 23.414], [3.074, 2.837, 19.776], [1.796, 1.235, 19.39], [0.479, 6.125, 14.601], [1.823, 6.313, 23.414], [5.6, 9.812, 22.029], [1.821, 2.814, 23.423], [8.36, 4.565, 23.792], [9.5, 4.583, 20.124], [0.669, 1.063, 23.847], [9.792, 2.771, 18.196], [4.201, 6.166, 18.268], [1.487, 6.458, 18.159], [7.016, 4.572, 19.726], [8.36, 1.062, 23.793], [9.453, 8.099, 20.197], [4.223, 4.575, 20.224], [7.994, 6.372, 19.675], [5.917, 1.063, 23.844], [1.657, 8.06, 20.132], [3.111, 1.066, 23.791], [0.672, 4.567, 23.85], [9.738, 8.066, 22.316], [8.227, 2.771, 19.626], [0.27, 8.051, 18.674], [9.737, 4.563, 22.324], [1.56, 9.547, 18.078], [8.327, 6.316, 21.832], [8.365, 8.067, 23.785], [3.08, 6.311, 21.832], [1.822, 9.818, 23.413], [3.078, 2.818, 21.837], [4.485, 4.56, 22.323], [4.605, 8.181, 16.429], [5.601, 6.309, 22.033], [0.136, 4.725, 18.374], [4.168, 8.041, 20.091], [4.106, 0.403, 14.312], [6.566, 1.899, 14.655], [7.532, 9.802, 11.979], [4.269, 2.896, 18.206], [4.256, 1.094, 20.196], [9.909, 8.567, 14.384], [6.71, 6.483, 17.996], [7.008, 1.088, 19.924], [5.478, 4.699, 16.131], [7.648, 7.72, 15.588], [4.485, 8.604, 13.319], [3.093, 9.928, 16.35], [9.629, 4.061, 11.775], [3.084, 6.019, 16.033], [9.263, 0.621, 14.263], [6.952, 3.952, 14.775], [2.202, 2.451, 14.117], [2.006, 8.288, 15.152]]}, "notes_on_the_results": {"known_limit": "Where our DFT code holds a lanthanide's 4f shell in the core, it uses pslibrary's PAW files with an added f projector. That projector was set by agreement with VASP, so a repeat in VASP isn't wholly independent. "}, "run_times": ["melt and quench of 2 cells with the learned potential PET-MAD, 64 runs (161 atoms): 2,192 to 5,043 s each on 4 vCPUs (AMD EPYC, Intel Xeon).", "r²SCAN relaxation in our DFT code, 128 runs (161 atoms): 113 to 1,314 s each on 16 vCPUs (AMD EPYC, Intel Xeon).", "HSE06 single point in our DFT code, 4 runs (161 atoms): 537 to 1,134 s each on 16 vCPUs (AMD EPYC, Intel Xeon)."]}